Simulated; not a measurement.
{"material": "amorphous Mg₀.₇Al₀.₃O₁.₁₅ on GaN", "family": "amorphous insulators on GaN and silicon carbide", "design": {"channel": "GaN", "host": "Mg", "guest": "Al", "share": 0.3, "nitrogen": 0}, "what": "one periodic stack of amorphous Mg₀.₇Al₀.₃O₁.₁₅ and GaN(0001), with two interfaces", "formula": "Al18Ga120Mg42H18N120O78", "method": "Quenched from the melt with the learned potential PET-MAD, and partly relaxed in r²SCAN with the channel's inner planes held. The barriers use this stack's line-up, HSE06 edges for the channel, and dielectric-dependent PBE0 edges for the vibrating glass. The channel is two mirrored halves, whose backs are capped with hydrogen and face each other across a gap.", "check_against_measurements": {"summary": "Barriers for holes were compared with 18 photoemission values from three groups, mostly of simple oxides on GaN. A change of insulator within one group's values was 0.63 eV off, against 1.03 eV for predicting no change, but among the metal oxides alone it was hardly better than predicting no change. Barriers for electrons failed the same check (1.6 eV off, no better than no change), and oxynitrides, the interface's own dipole and the other properties are unchecked.", "properties": {"barrier for holes": {"bar": "missed, with an error in a change of 0.63 eV, where 0.5 was allowed and predicting no change gives 1.03", "least_change_taken_as_resolved": "0.65 eV"}}, "failed": {"barrier for electrons": "an error in a change of 1.63 eV, against a bar of 0.50 and 1.60 for predicting no change"}}, "known_limit": "Against 12 measured cases on GaN and SiC, ten of this method's conduction edges were within about 0.8 eV, as often high as low. MgO's was about 3 eV too low, and that of an oxide of Al and Ti 1.5 eV too high. So a change in the barrier for electrons between insulators was no better than predicting none.", "caveats": ["By our own rule, a cell is partly crystallised if its cations' strongest Bragg peak is over half a perfect crystal's. Glassy ones have 0.15 to 0.4 of it, and some lie between.", "The hybrid's gaps of these glasses can miss those of real films by about 2 eV either way. Silica's is 9.9 eV against a measured 8.9 (Afanas'ev and Stesmans, 2000), and MgO's barriers on GaN are 2.3 eV for holes and 0.1 for electrons, against a measured 1.2 and 2.8 (Supardan and colleagues, 2019)."], "why_null": "On GaN, this method put the conduction edge about 3 eV too low for MgO, and 1.5 eV too high for an oxide of Al and Ti, so it gives no barrier for electrons for insulators like those.", "against_photoemission": "This very pair wasn't compared. In the check's MgO on GaN, the insulator's conduction edge over the channel's valence edge is 2.91 eV below one group's measured value, and the barrier for holes is 1.12 eV above one group's measured value. This design may miss by another amount.", "quench_ps": 13.8, "partly_crystallised": false, "strongest_bragg_peak_of_the_cations": 0.496, "barriers_ev": {"electrons": null, "holes": 1.769}, "r2scan_gap_at_one_k_point_ev": 2.4, "largest_force_left_ev_angstrom": 0.105, "structure_from_learned_potential": {"lattice_angstrom": [[9.567, 5.524, 0.0], [-9.567, 5.524, 0.0], [0.0, 0.0, 45.414]], "sites_fractional": [["Ga", 0.0014, 0.5008, 0.6166], ["Ga", 0.1717, 0.8382, 0.6187], ["Ga", 0.0049, 0.0061, 0.6166], ["Ga", 0.1704, 0.3355, 0.6167], ["Ga", 0.3374, 0.6686, 0.6171], ["Ga", 0.3385, 0.1727, 0.6163], ["Ga", 0.5009, 0.5023, 0.6172], ["Ga", 0.6731, 0.8392, 0.6174], ["Ga", 0.5008, 0.0016, 0.6187], ["Ga", 0.6681, 0.3371, 0.6169], ["Ga", 0.8364, 0.671, 0.6182], ["Ga", 0.8347, 0.1676, 0.6177], ["N", 0.17, 0.67, 0.604], ["N", 0.3367, 0.0039, 0.6038], ["N", 0.1709, 0.1701, 0.6026], ["N", 0.3353, 0.5022, 0.603], ["N", 0.5039, 0.8369, 0.604], ["N", 0.5037, 0.3383, 0.6027], ["N", 0.6687, 0.6696, 0.604], ["N", 0.8376, 0.004, 0.6029], ["N", 0.668, 0.1687, 0.6042], ["N", 0.8353, 0.5036, 0.6035], ["N", 0.004, 0.8372, 0.6041], ["N", 0.0018, 0.3334, 0.6035], ["Ga", 0.1672, 0.6674, 0.5608], ["Ga", 0.3338, 0.0001, 0.5607], ["Ga", 0.1671, 0.1671, 0.56], ["Ga", 0.3337, 0.5003, 0.5602], ["Ga", 0.5006, 0.834, 0.5608], ["Ga", 0.5005, 0.334, 0.5601], ["Ga", 0.6671, 0.6671, 0.5608], ["Ga", 0.8339, 0.0005, 0.5602], ["Ga", 0.6667, 0.1666, 0.5609], ["Ga", 0.8335, 0.5006, 0.5605], ["Ga", 0.0006, 0.8336, 0.5609], ["Ga", 0.0, 0.333, 0.5605], ["N", 0.0, 0.5, 0.5465], ["N", 0.1667, 0.8333, 0.5465], ["N", 0.0, 0.0, 0.5465], ["N", 0.1667, 0.3333, 0.5465], ["N", 0.3333, 0.6667, 0.5465], ["N", 0.3333, 0.1667, 0.5465], ["N", 0.5, 0.5, 0.5465], ["N", 0.6667, 0.8333, 0.5465], ["N", 0.5, 0.0, 0.5465], ["N", 0.6667, 0.3333, 0.5465], ["N", 0.8333, 0.6667, 0.5465], ["N", 0.8333, 0.1667, 0.5465], ["Ga", 0.0, 0.5, 0.5034], ["Ga", 0.1667, 0.8333, 0.5034], ["Ga", 0.0, 0.0, 0.5034], ["Ga", 0.1667, 0.3333, 0.5034], ["Ga", 0.3333, 0.6667, 0.5034], ["Ga", 0.3333, 0.1667, 0.5034], ["Ga", 0.5, 0.5, 0.5034], ["Ga", 0.6667, 0.8333, 0.5034], ["Ga", 0.5, 0.0, 0.5034], ["Ga", 0.6667, 0.3333, 0.5034], ["Ga", 0.8333, 0.6667, 0.5034], ["Ga", 0.8333, 0.1667, 0.5034], ["N", 0.1667, 0.6667, 0.4893], ["N", 0.3333, 1.0, 0.4893], ["N", 0.1667, 0.1667, 0.4893], ["N", 0.3333, 0.5, 0.4893], ["N", 0.5, 0.8333, 0.4893], ["N", 0.5, 0.3333, 0.4893], ["N", 0.6667, 0.6667, 0.4893], ["N", 0.8333, 1.0, 0.4893], ["N", 0.6667, 0.1667, 0.4893], ["N", 0.8333, 0.5, 0.4893], ["N", 0.0, 0.8333, 0.4893], ["N", 1.0, 0.3333, 0.4893], ["Ga", 0.1667, 0.6667, 0.4462], ["Ga", 0.3333, 1.0, 0.4462], ["Ga", 0.1667, 0.1667, 0.4462], ["Ga", 0.3333, 0.5, 0.4462], ["Ga", 0.5, 0.8333, 0.4462], ["Ga", 0.5, 0.3333, 0.4462], ["Ga", 0.6667, 0.6667, 0.4462], ["Ga", 0.8333, 1.0, 0.4462], ["Ga", 0.6667, 0.1667, 0.4462], ["Ga", 0.8333, 0.5, 0.4462], ["Ga", 0.0, 0.8333, 0.4462], ["Ga", 1.0, 0.3333, 0.4462], ["N", 0.0, 0.5, 0.4322], ["N", 0.1667, 0.8333, 0.4322], ["N", 0.0, 0.0, 0.4322], ["N", 0.1667, 0.3333, 0.4322], ["N", 0.3333, 0.6667, 0.4322], ["N", 0.3333, 0.1667, 0.4322], ["N", 0.5, 0.5, 0.4322], ["N", 0.6667, 0.8333, 0.4322], ["N", 0.5, 0.0, 0.4322], ["N", 0.6667, 0.3333, 0.4322], ["N", 0.8333, 0.6667, 0.4322], ["N", 0.8333, 0.1667, 0.4322], ["Ga", 0.0, 0.5, 0.3891], ["Ga", 0.1667, 0.8333, 0.3891], ["Ga", 0.0, 0.0, 0.3891], ["Ga", 0.1667, 0.3333, 0.3891], ["Ga", 0.3333, 0.6667, 0.3891], ["Ga", 0.3333, 0.1667, 0.3891], ["Ga", 0.5, 0.5, 0.3891], ["Ga", 0.6667, 0.8333, 0.3891], ["Ga", 0.5, 0.0, 0.3891], ["Ga", 0.6667, 0.3333, 0.3891], ["Ga", 0.8333, 0.6667, 0.3891], ["Ga", 0.8333, 0.1667, 0.3891], ["N", 0.1667, 0.6667, 0.375], ["N", 0.3333, 1.0, 0.375], ["N", 0.1667, 0.1667, 0.375], ["N", 0.3333, 0.5, 0.375], ["N", 0.5, 0.8333, 0.375], ["N", 0.5, 0.3333, 0.375], ["N", 0.6667, 0.6667, 0.375], ["N", 0.8333, 1.0, 0.375], ["N", 0.6667, 0.1667, 0.375], ["N", 0.8333, 0.5, 0.375], ["N", 0.0, 0.8333, 0.375], ["N", 1.0, 0.3333, 0.375], ["H", 0.3333, 1.0, 0.3525], ["H", 0.1667, 0.1667, 0.3525], ["H", 0.3333, 0.5, 0.3525], ["H", 0.5, 0.8333, 0.3525], ["H", 0.6667, 0.6667, 0.3525], ["H", 0.6667, 0.1667, 0.3525], ["H", 0.8333, 0.5, 0.3525], ["H", 0.0, 0.8333, 0.3525], ["H", 1.0, 0.3333, 0.3525], ["Ga", 0.9995, 0.4883, 0.001], ["Ga", 0.1631, 0.8245, 0.0], ["Ga", 0.9971, 0.9911, 0.0021], ["Ga", 0.1658, 0.3256, 0.9976], ["Ga", 0.331, 0.6612, 0.9979], ["Ga", 0.3307, 0.163, 0.9988], ["Ga", 0.4996, 0.4946, 0.9971], ["Ga", 0.668, 0.8286, 0.0022], ["Ga", 0.499, 0.9987, 0.0018], ["Ga", 0.6625, 0.3245, 0.9993], ["Ga", 0.834, 0.6566, 0.9989], ["Ga", 0.8308, 0.1562, 0.003], ["N", 0.165, 0.6593, 0.014], ["N", 0.3294, 0.9951, 0.0136], ["N", 0.1655, 0.1601, 0.0141], ["N", 0.3331, 0.4954, 0.0121], ["N", 0.4985, 0.8289, 0.0137], ["N", 0.4979, 0.3282, 0.0132], ["N", 0.6671, 0.6595, 0.0133], ["N", 0.8323, 0.9923, 0.0163], ["N", 0.6661, 0.1629, 0.0152], ["N", 0.831, 0.49, 0.0135], ["N", 0.9972, 0.8233, 0.0145], ["N", 0.9995, 0.3233, 0.0147], ["Ga", 0.167, 0.666, 0.057], ["Ga", 0.3323, 0.9998, 0.057], ["Ga", 0.1671, 0.1667, 0.0569], ["Ga", 0.3335, 0.4994, 0.0559], ["Ga", 0.4993, 0.8322, 0.057], ["Ga", 0.4997, 0.3329, 0.0565], ["Ga", 0.6667, 0.6648, 0.0567], ["Ga", 0.8334, 0.9991, 0.0584], ["Ga", 0.6667, 0.167, 0.0578], ["Ga", 0.833, 0.4988, 0.0568], ["Ga", 0.9995, 0.8315, 0.0573], ["Ga", 0.0009, 0.3324, 0.0574], ["N", 0.0, 0.5, 0.0713], ["N", 0.1667, 0.8333, 0.0713], ["N", 0.0, 0.0, 0.0713], ["N", 0.1667, 0.3333, 0.0713], ["N", 0.3333, 0.6667, 0.0713], ["N", 0.3333, 0.1667, 0.0713], ["N", 0.5, 0.5, 0.0713], ["N", 0.6667, 0.8333, 0.0713], ["N", 0.5, 0.0, 0.0713], ["N", 0.6667, 0.3333, 0.0713], ["N", 0.8333, 0.6667, 0.0713], ["N", 0.8333, 0.1667, 0.0713], ["Ga", 0.0, 0.5, 0.1144], ["Ga", 0.1667, 0.8333, 0.1144], ["Ga", 0.0, 0.0, 0.1144], ["Ga", 0.1667, 0.3333, 0.1144], ["Ga", 0.3333, 0.6667, 0.1144], ["Ga", 0.3333, 0.1667, 0.1144], ["Ga", 0.5, 0.5, 0.1144], ["Ga", 0.6667, 0.8333, 0.1144], ["Ga", 0.5, 0.0, 0.1144], ["Ga", 0.6667, 0.3333, 0.1144], ["Ga", 0.8333, 0.6667, 0.1144], ["Ga", 0.8333, 0.1667, 0.1144], ["N", 0.1667, 0.6667, 0.1285], ["N", 0.3333, 1.0, 0.1285], ["N", 0.1667, 0.1667, 0.1285], ["N", 0.3333, 0.5, 0.1285], ["N", 0.5, 0.8333, 0.1285], ["N", 0.5, 0.3333, 0.1285], ["N", 0.6667, 0.6667, 0.1285], ["N", 0.8333, 1.0, 0.1285], ["N", 0.6667, 0.1667, 0.1285], ["N", 0.8333, 0.5, 0.1285], ["N", 0.0, 0.8333, 0.1285], ["N", 1.0, 0.3333, 0.1285], ["Ga", 0.1667, 0.6667, 0.1716], ["Ga", 0.3333, 1.0, 0.1716], ["Ga", 0.1667, 0.1667, 0.1716], ["Ga", 0.3333, 0.5, 0.1716], ["Ga", 0.5, 0.8333, 0.1716], ["Ga", 0.5, 0.3333, 0.1716], ["Ga", 0.6667, 0.6667, 0.1716], ["Ga", 0.8333, 1.0, 0.1716], ["Ga", 0.6667, 0.1667, 0.1716], ["Ga", 0.8333, 0.5, 0.1716], ["Ga", 0.0, 0.8333, 0.1716], ["Ga", 1.0, 0.3333, 0.1716], ["N", 0.0, 0.5, 0.1857], ["N", 0.1667, 0.8333, 0.1857], ["N", 0.0, 0.0, 0.1857], ["N", 0.1667, 0.3333, 0.1857], ["N", 0.3333, 0.6667, 0.1857], ["N", 0.3333, 0.1667, 0.1857], ["N", 0.5, 0.5, 0.1857], ["N", 0.6667, 0.8333, 0.1857], ["N", 0.5, 0.0, 0.1857], ["N", 0.6667, 0.3333, 0.1857], ["N", 0.8333, 0.6667, 0.1857], ["N", 0.8333, 0.1667, 0.1857], ["Ga", 0.0, 0.5, 0.2288], ["Ga", 0.1667, 0.8333, 0.2288], ["Ga", 0.0, 0.0, 0.2288], ["Ga", 0.1667, 0.3333, 0.2288], ["Ga", 0.3333, 0.6667, 0.2288], ["Ga", 0.3333, 0.1667, 0.2288], ["Ga", 0.5, 0.5, 0.2288], ["Ga", 0.6667, 0.8333, 0.2288], ["Ga", 0.5, 0.0, 0.2288], ["Ga", 0.6667, 0.3333, 0.2288], ["Ga", 0.8333, 0.6667, 0.2288], ["Ga", 0.8333, 0.1667, 0.2288], ["N", 0.1667, 0.6667, 0.2428], ["N", 0.3333, 1.0, 0.2428], ["N", 0.1667, 0.1667, 0.2428], ["N", 0.3333, 0.5, 0.2428], ["N", 0.5, 0.8333, 0.2428], ["N", 0.5, 0.3333, 0.2428], ["N", 0.6667, 0.6667, 0.2428], ["N", 0.8333, 1.0, 0.2428], ["N", 0.6667, 0.1667, 0.2428], ["N", 0.8333, 0.5, 0.2428], ["N", 0.0, 0.8333, 0.2428], ["N", 1.0, 0.3333, 0.2428], ["H", 0.3333, 1.0, 0.2653], ["H", 0.1667, 0.1667, 0.2653], ["H", 0.3333, 0.5, 0.2653], ["H", 0.5, 0.8333, 0.2653], ["H", 0.6667, 0.6667, 0.2653], ["H", 0.6667, 0.1667, 0.2653], ["H", 0.8333, 0.5, 0.2653], ["H", 0.0, 0.8333, 0.2653], ["H", 1.0, 0.3333, 0.2653], ["Mg", 0.8481, 0.4682, 0.9396], ["O", 0.1605, 0.9784, 0.8121], ["O", 0.0056, 0.4713, 0.9606], ["O", 0.4949, 0.6582, 0.7039], ["Mg", 0.7164, 0.8622, 0.7389], ["Mg", 0.1642, 0.6546, 0.6752], ["O", 0.3899, 0.9829, 0.9031], ["O", 0.0036, 0.6103, 0.9108], ["Al", 0.5089, 0.3339, 0.798], ["O", 0.656, 0.3021, 0.9576], ["Al", 0.9982, 0.6525, 0.8747], ["O", 0.963, 0.1193, 0.9185], ["Mg", 0.1507, 0.6469, 0.9423], ["O", 0.3561, 0.3204, 0.8146], ["O", 0.3297, 0.094, 0.8542], ["O", 0.0209, 0.8487, 0.7496], ["Mg", 0.3504, 0.0013, 0.8173], ["O", 0.8436, 0.5335, 0.7516], ["O", 0.8461, 0.8744, 0.703], ["O", 0.8313, 0.9362, 0.8587], ["Al", 0.5119, 0.839, 0.7974], ["Mg", 0.4979, 0.3258, 0.9385], ["Al", 0.8619, 0.6959, 0.7608], ["Mg", 0.6615, 0.5055, 0.8713], ["Mg", 0.659, 0.1674, 0.6774], ["O", 0.3619, 0.8922, 0.7198], ["Mg", 0.9811, 0.1049, 0.8773], ["O", 0.0614, 0.1472, 0.8085], ["O", 0.3283, 0.1638, 0.9571], ["O", 0.3544, 0.8347, 0.8065], ["O", 0.5256, 0.4966, 0.9569], ["O", 0.52, 0.1884, 0.8104], ["O", 0.4982, 0.9976, 0.6597], ["O", 0.1284, 0.6152, 0.7527], ["O", 0.345, 0.6628, 0.6582], ["Mg", 0.6601, 0.3457, 0.7342], ["O", 0.696, 0.6863, 0.7571], ["O", 0.1571, 0.8058, 0.863], ["Mg", 0.8006, 0.2667, 0.8782], ["O", 0.3336, 0.6889, 0.9575], ["Mg", 0.3422, 0.0166, 0.6824], ["O", 0.8698, 0.6994, 0.8681], ["O", 0.3306, 0.3417, 0.7017], ["O", 0.1676, 0.1828, 0.7518], ["O", 0.5232, 0.839, 0.7571], ["Mg", 0.1351, 0.1291, 0.9397], ["Al", 0.5374, 0.9827, 0.735], ["O", 0.1686, 0.2042, 0.8622], ["O", 0.1835, 0.0459, 0.7016], ["Mg", 0.68, 0.6774, 0.6818], ["Mg", 0.0175, 0.7916, 0.83], ["Mg", 0.511, 0.8455, 0.9467], ["O", 0.8908, 0.0195, 0.7596], ["O", 0.3446, 0.1931, 0.6571], ["O", 0.8074, 0.1221, 0.9623], ["O", 0.5064, 0.3455, 0.7591], ["O", 0.0136, 0.3167, 0.7584], ["Mg", 0.5208, 0.8361, 0.6778], ["O", 0.1476, 0.9816, 0.9117], ["Mg", 0.3406, 0.6595, 0.7372], ["Mg", 0.0092, 0.8372, 0.6795], ["O", 0.201, 0.5056, 0.7026], ["Al", 0.0317, 0.1817, 0.7732], ["O", 0.6594, 0.4851, 0.8152], ["O", 0.6275, 0.0993, 0.8637], ["O", 0.6674, 0.9993, 0.7082], ["Mg", 0.3412, 0.2084, 0.7318], ["O", 0.9973, 0.4917, 0.657], ["Mg", 0.9779, 0.2859, 0.9409], ["Al", 0.6767, 0.1457, 0.942], ["Al", 0.8087, 0.4575, 0.8253], ["O", 0.1805, 0.8415, 0.6595], ["Al", 0.9755, 0.5297, 0.7298], ["O", 0.1584, 0.82, 0.9589], ["O", 0.5064, 0.0162, 0.9607], ["O", 0.8627, 0.3672, 0.7099], ["Al", 0.833, 0.9767, 0.9404], ["Mg", 0.011, 0.3374, 0.6787], ["O", 0.1811, 0.3331, 0.6579], ["Mg", 0.3414, 0.4949, 0.7998], ["Mg", 0.038, 0.4685, 0.7868], ["O", 0.8383, 0.3573, 0.8005], ["O", 0.6493, 0.1539, 0.7499], ["O", 0.9828, 0.5906, 0.8364], ["O", 0.4918, 0.495, 0.6584], ["Mg", 0.7657, 0.0539, 0.8411], ["O", 0.6342, 0.9846, 0.917], ["O", 0.928, 0.2315, 0.8572], ["Mg", 0.5346, 0.2145, 0.8597], ["Mg", 0.469, 0.6576, 0.8594], ["Al", 0.5196, 0.9558, 0.8861], ["O", 0.7365, 0.3857, 0.8602], ["O", 0.8816, 0.7556, 0.799], ["Mg", 0.5266, 0.5267, 0.7367], ["Al", 0.1894, 0.183, 0.6763], ["Mg", 0.8443, 0.1903, 0.7319], ["O", 0.5114, 0.6844, 0.813], ["O", 0.8404, 0.6756, 0.6589], ["Al", 0.2098, 0.1514, 0.8284], ["O", 0.6738, 0.8333, 0.9608], ["Al", 0.2466, 0.9695, 0.8827], ["Al", 0.3486, 0.5123, 0.6804], ["O", 0.975, 0.9704, 0.9619], ["O", 0.1468, 0.298, 0.9582], ["Mg", 0.6766, 0.1738, 0.7927], ["O", 0.9835, 0.164, 0.7029], ["Mg", 0.8347, 0.5064, 0.6774], ["O", 0.0157, 0.0293, 0.6577], ["O", 0.6611, 0.9981, 0.8055], ["Mg", 0.1938, 0.3649, 0.7329], ["O", 0.6414, 0.487, 0.7036], ["O", 0.4279, 0.8019, 0.8663], ["O", 0.8105, 0.286, 0.9195], ["O", 0.2983, 0.4902, 0.8673], ["O", 0.5043, 0.3427, 0.8931], ["Mg", 0.0085, 0.952, 0.7861], ["Mg", 0.2535, 0.6976, 0.8384], ["Mg", 0.6773, 0.6688, 0.8024], ["O", 0.6164, 0.6493, 0.8785], ["Al", 0.8527, 0.0133, 0.6782], ["Mg", 0.1235, 0.3586, 0.8463], ["O", 0.4972, 0.2035, 0.704], ["Mg", 0.3197, 0.9912, 0.9424], ["Mg", 0.6822, 0.6706, 0.9435], ["O", 0.8299, 0.1583, 0.6591], ["O", 0.1822, 0.5061, 0.8156], ["Mg", 0.9944, 0.8207, 0.9371], ["Mg", 0.3427, 0.3512, 0.878], ["Mg", 0.163, 0.8014, 0.7361], ["Al", 0.7859, 0.7922, 0.8802], ["O", 0.8373, 0.6407, 0.9575], ["O", 0.3533, 0.5081, 0.757], ["O", 0.6588, 0.3384, 0.6581], ["O", 0.6941, 0.8577, 0.6581], ["O", 0.8211, 0.8283, 0.9178], ["Al", 0.5097, 0.3471, 0.6792], ["O", 0.0275, 0.6683, 0.7036], ["Mg", 0.0202, 0.016, 0.7268]]}, "structure_after_r2scan": {"lattice_angstrom": [[9.567, 5.524, 0.0], [-9.567, 5.524, 0.0], [0.0, 0.0, 45.414]], "sites_fractional": [["Ga", 0.9996, 0.5014, 0.617], ["Ga", 0.1698, 0.8388, 0.619], ["Ga", 0.0032, 0.0068, 0.6166], ["Ga", 0.1685, 0.3363, 0.6171], ["Ga", 0.3356, 0.6689, 0.6174], ["Ga", 0.3366, 0.1736, 0.6166], ["Ga", 0.499, 0.5027, 0.6175], ["Ga", 0.6714, 0.8398, 0.6174], ["Ga", 0.4985, 0.002, 0.6188], ["Ga", 0.6664, 0.3377, 0.6172], ["Ga", 0.8347, 0.6714, 0.6184], ["Ga", 0.8325, 0.168, 0.6179], ["N", 0.1685, 0.6707, 0.6042], ["N", 0.3347, 0.0047, 0.6039], ["N", 0.1696, 0.1712, 0.6028], ["N", 0.3337, 0.5027, 0.6031], ["N", 0.502, 0.8373, 0.6041], ["N", 0.5021, 0.3389, 0.6029], ["N", 0.667, 0.67, 0.6041], ["N", 0.836, 0.0047, 0.6029], ["N", 0.6662, 0.1693, 0.6043], ["N", 0.8338, 0.5041, 0.6036], ["N", 0.0023, 0.8378, 0.6043], ["N", 0.0001, 0.334, 0.6037], ["Ga", 0.1671, 0.6675, 0.561], ["Ga", 0.3336, 0.0003, 0.561], ["Ga", 0.1671, 0.1673, 0.5602], ["Ga", 0.3335, 0.5003, 0.5605], ["Ga", 0.5004, 0.8341, 0.561], ["Ga", 0.5004, 0.3342, 0.5603], ["Ga", 0.6669, 0.667, 0.561], ["Ga", 0.8337, 0.0007, 0.5604], ["Ga", 0.6664, 0.1667, 0.5611], ["Ga", 0.8333, 0.5007, 0.5608], ["Ga", 0.0005, 0.8337, 0.5611], ["Ga", 0.9999, 0.3331, 0.5607], ["N", 0.0, 0.5, 0.5465], ["N", 0.1667, 0.8333, 0.5465], ["N", 0.0, 0.0, 0.5465], ["N", 0.1667, 0.3333, 0.5465], ["N", 0.3333, 0.6667, 0.5465], ["N", 0.3333, 0.1667, 0.5465], ["N", 0.5, 0.5, 0.5465], ["N", 0.6667, 0.8333, 0.5465], ["N", 0.5, 0.0, 0.5465], ["N", 0.6667, 0.3333, 0.5465], ["N", 0.8333, 0.6667, 0.5465], ["N", 0.8333, 0.1667, 0.5465], ["Ga", 0.0, 0.5, 0.5034], ["Ga", 0.1667, 0.8333, 0.5034], ["Ga", 0.0, 0.0, 0.5034], ["Ga", 0.1667, 0.3333, 0.5034], ["Ga", 0.3333, 0.6667, 0.5034], ["Ga", 0.3333, 0.1667, 0.5034], ["Ga", 0.5, 0.5, 0.5034], ["Ga", 0.6667, 0.8333, 0.5034], ["Ga", 0.5, 0.0, 0.5034], ["Ga", 0.6667, 0.3333, 0.5034], ["Ga", 0.8333, 0.6667, 0.5034], ["Ga", 0.8333, 0.1667, 0.5034], ["N", 0.1667, 0.6667, 0.4893], ["N", 0.3333, 1.0, 0.4893], ["N", 0.1667, 0.1667, 0.4893], ["N", 0.3333, 0.5, 0.4893], ["N", 0.5, 0.8333, 0.4893], ["N", 0.5, 0.3333, 0.4893], ["N", 0.6667, 0.6667, 0.4893], ["N", 0.8333, 1.0, 0.4893], ["N", 0.6667, 0.1667, 0.4893], ["N", 0.8333, 0.5, 0.4893], ["N", 0.0, 0.8333, 0.4893], ["N", 1.0, 0.3333, 0.4893], ["Ga", 0.1667, 0.6667, 0.4462], ["Ga", 0.3333, 1.0, 0.4462], ["Ga", 0.1667, 0.1667, 0.4462], ["Ga", 0.3333, 0.5, 0.4462], ["Ga", 0.5, 0.8333, 0.4462], ["Ga", 0.5, 0.3333, 0.4462], ["Ga", 0.6667, 0.6667, 0.4462], ["Ga", 0.8333, 1.0, 0.4462], ["Ga", 0.6667, 0.1667, 0.4462], ["Ga", 0.8333, 0.5, 0.4462], ["Ga", 0.0, 0.8333, 0.4462], ["Ga", 1.0, 0.3333, 0.4462], ["N", 0.0, 0.5, 0.4322], ["N", 0.1667, 0.8333, 0.4322], ["N", 0.0, 0.0, 0.4322], ["N", 0.1667, 0.3333, 0.4322], ["N", 0.3333, 0.6667, 0.4322], ["N", 0.3333, 0.1667, 0.4322], ["N", 0.5, 0.5, 0.4322], ["N", 0.6667, 0.8333, 0.4322], ["N", 0.5, 0.0, 0.4322], ["N", 0.6667, 0.3333, 0.4322], ["N", 0.8333, 0.6667, 0.4322], ["N", 0.8333, 0.1667, 0.4322], ["Ga", 0.0, 0.5, 0.3891], ["Ga", 0.1667, 0.8333, 0.3891], ["Ga", 0.0, 0.0, 0.3891], ["Ga", 0.1667, 0.3333, 0.3891], ["Ga", 0.3333, 0.6667, 0.3891], ["Ga", 0.3333, 0.1667, 0.3891], ["Ga", 0.5, 0.5, 0.3891], ["Ga", 0.6667, 0.8333, 0.3891], ["Ga", 0.5, 0.0, 0.3891], ["Ga", 0.6667, 0.3333, 0.3891], ["Ga", 0.8333, 0.6667, 0.3891], ["Ga", 0.8333, 0.1667, 0.3891], ["N", 0.1667, 0.6667, 0.375], ["N", 0.3333, 1.0, 0.375], ["N", 0.1667, 0.1667, 0.375], ["N", 0.3333, 0.5, 0.375], ["N", 0.5, 0.8333, 0.375], ["N", 0.5, 0.3333, 0.375], ["N", 0.6667, 0.6667, 0.375], ["N", 0.8333, 1.0, 0.375], ["N", 0.6667, 0.1667, 0.375], ["N", 0.8333, 0.5, 0.375], ["N", 0.0, 0.8333, 0.375], ["N", 1.0, 0.3333, 0.375], ["H", 0.3333, 1.0, 0.3525], ["H", 0.1667, 0.1667, 0.3525], ["H", 0.3333, 0.5, 0.3525], ["H", 0.5, 0.8333, 0.3525], ["H", 0.6667, 0.6667, 0.3525], ["H", 0.6667, 0.1667, 0.3525], ["H", 0.8333, 0.5, 0.3525], ["H", 0.0, 0.8333, 0.3525], ["H", 1.0, 0.3333, 0.3525], ["Ga", 0.9994, 0.4923, 0.0011], ["Ga", 0.1629, 0.8281, 0.0001], ["Ga", 0.9973, 0.9954, 0.0026], ["Ga", 0.1659, 0.33, 0.998], ["Ga", 0.3309, 0.6652, 0.9979], ["Ga", 0.3307, 0.167, 0.9993], ["Ga", 0.5003, 0.4992, 0.9975], ["Ga", 0.6679, 0.8325, 0.0022], ["Ga", 0.4989, 0.0026, 0.0019], ["Ga", 0.6625, 0.3283, 0.9995], ["Ga", 0.8337, 0.6604, 0.9984], ["Ga", 0.8306, 0.1602, 0.0032], ["N", 0.1652, 0.663, 0.0141], ["N", 0.3292, 0.9985, 0.0137], ["N", 0.1657, 0.1642, 0.0144], ["N", 0.3336, 0.4996, 0.0123], ["N", 0.4985, 0.8326, 0.0137], ["N", 0.4983, 0.3321, 0.0134], ["N", 0.668, 0.664, 0.0134], ["N", 0.832, 0.9961, 0.0164], ["N", 0.6661, 0.1665, 0.0153], ["N", 0.831, 0.4942, 0.0135], ["N", 0.9969, 0.8266, 0.0144], ["N", 0.9993, 0.3271, 0.0148], ["Ga", 0.167, 0.6664, 0.0569], ["Ga", 0.3322, 0.0001, 0.057], ["Ga", 0.1671, 0.1671, 0.057], ["Ga", 0.3335, 0.4999, 0.0559], ["Ga", 0.4992, 0.8326, 0.057], ["Ga", 0.4997, 0.3334, 0.0565], ["Ga", 0.6669, 0.6654, 0.0566], ["Ga", 0.8333, 0.9994, 0.0584], ["Ga", 0.6666, 0.1673, 0.0578], ["Ga", 0.8329, 0.4993, 0.0567], ["Ga", 0.9993, 0.8317, 0.0572], ["Ga", 0.0009, 0.3328, 0.0573], ["N", 0.0, 0.5, 0.0713], ["N", 0.1667, 0.8333, 0.0713], ["N", 0.0, 0.0, 0.0713], ["N", 0.1667, 0.3333, 0.0713], ["N", 0.3333, 0.6667, 0.0713], ["N", 0.3333, 0.1667, 0.0713], ["N", 0.5, 0.5, 0.0713], ["N", 0.6667, 0.8333, 0.0713], ["N", 0.5, 0.0, 0.0713], ["N", 0.6667, 0.3333, 0.0713], ["N", 0.8333, 0.6667, 0.0713], ["N", 0.8333, 0.1667, 0.0713], ["Ga", 0.0, 0.5, 0.1144], ["Ga", 0.1667, 0.8333, 0.1144], ["Ga", 0.0, 0.0, 0.1144], ["Ga", 0.1667, 0.3333, 0.1144], ["Ga", 0.3333, 0.6667, 0.1144], ["Ga", 0.3333, 0.1667, 0.1144], ["Ga", 0.5, 0.5, 0.1144], ["Ga", 0.6667, 0.8333, 0.1144], ["Ga", 0.5, 0.0, 0.1144], ["Ga", 0.6667, 0.3333, 0.1144], ["Ga", 0.8333, 0.6667, 0.1144], ["Ga", 0.8333, 0.1667, 0.1144], ["N", 0.1667, 0.6667, 0.1285], ["N", 0.3333, 1.0, 0.1285], ["N", 0.1667, 0.1667, 0.1285], ["N", 0.3333, 0.5, 0.1285], ["N", 0.5, 0.8333, 0.1285], ["N", 0.5, 0.3333, 0.1285], ["N", 0.6667, 0.6667, 0.1285], ["N", 0.8333, 1.0, 0.1285], ["N", 0.6667, 0.1667, 0.1285], ["N", 0.8333, 0.5, 0.1285], ["N", 0.0, 0.8333, 0.1285], ["N", 1.0, 0.3333, 0.1285], ["Ga", 0.1667, 0.6667, 0.1716], ["Ga", 0.3333, 1.0, 0.1716], ["Ga", 0.1667, 0.1667, 0.1716], ["Ga", 0.3333, 0.5, 0.1716], ["Ga", 0.5, 0.8333, 0.1716], ["Ga", 0.5, 0.3333, 0.1716], ["Ga", 0.6667, 0.6667, 0.1716], ["Ga", 0.8333, 1.0, 0.1716], ["Ga", 0.6667, 0.1667, 0.1716], ["Ga", 0.8333, 0.5, 0.1716], ["Ga", 0.0, 0.8333, 0.1716], ["Ga", 1.0, 0.3333, 0.1716], ["N", 0.0, 0.5, 0.1857], ["N", 0.1667, 0.8333, 0.1857], ["N", 0.0, 0.0, 0.1857], ["N", 0.1667, 0.3333, 0.1857], ["N", 0.3333, 0.6667, 0.1857], ["N", 0.3333, 0.1667, 0.1857], ["N", 0.5, 0.5, 0.1857], ["N", 0.6667, 0.8333, 0.1857], ["N", 0.5, 0.0, 0.1857], ["N", 0.6667, 0.3333, 0.1857], ["N", 0.8333, 0.6667, 0.1857], ["N", 0.8333, 0.1667, 0.1857], ["Ga", 0.0, 0.5, 0.2288], ["Ga", 0.1667, 0.8333, 0.2288], ["Ga", 0.0, 0.0, 0.2288], ["Ga", 0.1667, 0.3333, 0.2288], ["Ga", 0.3333, 0.6667, 0.2288], ["Ga", 0.3333, 0.1667, 0.2288], ["Ga", 0.5, 0.5, 0.2288], ["Ga", 0.6667, 0.8333, 0.2288], ["Ga", 0.5, 0.0, 0.2288], ["Ga", 0.6667, 0.3333, 0.2288], ["Ga", 0.8333, 0.6667, 0.2288], ["Ga", 0.8333, 0.1667, 0.2288], ["N", 0.1667, 0.6667, 0.2428], ["N", 0.3333, 1.0, 0.2428], ["N", 0.1667, 0.1667, 0.2428], ["N", 0.3333, 0.5, 0.2428], ["N", 0.5, 0.8333, 0.2428], ["N", 0.5, 0.3333, 0.2428], ["N", 0.6667, 0.6667, 0.2428], ["N", 0.8333, 1.0, 0.2428], ["N", 0.6667, 0.1667, 0.2428], ["N", 0.8333, 0.5, 0.2428], ["N", 0.0, 0.8333, 0.2428], ["N", 1.0, 0.3333, 0.2428], ["H", 0.3333, 1.0, 0.2653], ["H", 0.1667, 0.1667, 0.2653], ["H", 0.3333, 0.5, 0.2653], ["H", 0.5, 0.8333, 0.2653], ["H", 0.6667, 0.6667, 0.2653], ["H", 0.6667, 0.1667, 0.2653], ["H", 0.8333, 0.5, 0.2653], ["H", 0.0, 0.8333, 0.2653], ["H", 1.0, 0.3333, 0.2653], ["Mg", 0.8478, 0.4746, 0.9392], ["O", 0.1554, 0.9852, 0.8125], ["O", 0.0041, 0.4782, 0.9608], ["O", 0.4921, 0.6614, 0.704], ["Mg", 0.7082, 0.865, 0.7383], ["Mg", 0.1607, 0.6566, 0.6759], ["O", 0.3887, 0.9899, 0.9034], ["O", 0.0036, 0.6064, 0.9095], ["Al", 0.5003, 0.339, 0.7977], ["O", 0.6554, 0.3077, 0.9579], ["Al", 0.9964, 0.6607, 0.8744], ["O", 0.9642, 0.1296, 0.9191], ["Mg", 0.1487, 0.6527, 0.9421], ["O", 0.3473, 0.3247, 0.8144], ["O", 0.3263, 0.1027, 0.8551], ["O", 0.0142, 0.854, 0.7498], ["Mg", 0.345, 0.0089, 0.8183], ["O", 0.8376, 0.5387, 0.7519], ["O", 0.8414, 0.8773, 0.7029], ["O", 0.8246, 0.9458, 0.8598], ["Al", 0.5104, 0.8488, 0.7978], ["Mg", 0.4956, 0.332, 0.9392], ["Al", 0.8554, 0.701, 0.761], ["Mg", 0.6622, 0.5159, 0.875], ["Mg", 0.6524, 0.1669, 0.678], ["O", 0.3544, 0.8999, 0.7207], ["Mg", 0.976, 0.1159, 0.8778], ["O", 0.0495, 0.1472, 0.8084], ["O", 0.3268, 0.1695, 0.9578], ["O", 0.3543, 0.8459, 0.8073], ["O", 0.5276, 0.5044, 0.9575], ["O", 0.5131, 0.1954, 0.8106], ["O", 0.4928, 0.9983, 0.6598], ["O", 0.1226, 0.6201, 0.7534], ["O", 0.3415, 0.6638, 0.6584], ["Mg", 0.654, 0.3496, 0.7344], ["O", 0.6896, 0.6909, 0.7569], ["O", 0.1554, 0.814, 0.8632], ["Mg", 0.799, 0.2807, 0.8782], ["O", 0.3326, 0.6964, 0.9577], ["Mg", 0.3369, 0.0189, 0.6827], ["O", 0.8678, 0.7095, 0.8699], ["O", 0.3256, 0.3459, 0.7021], ["O", 0.1596, 0.1853, 0.7522], ["O", 0.5169, 0.8439, 0.7574], ["Mg", 0.1358, 0.1387, 0.9399], ["Al", 0.5305, 0.9869, 0.7354], ["O", 0.1616, 0.2104, 0.862], ["O", 0.1776, 0.0496, 0.7018], ["Mg", 0.6758, 0.6788, 0.6819], ["Mg", 0.0128, 0.7983, 0.8297], ["Mg", 0.51, 0.852, 0.9465], ["O", 0.8814, 0.0272, 0.7585], ["O", 0.3401, 0.1965, 0.6573], ["O", 0.8071, 0.1292, 0.9625], ["O", 0.498, 0.3481, 0.7588], ["O", 0.0093, 0.3239, 0.7589], ["Mg", 0.5174, 0.8377, 0.678], ["O", 0.1485, 0.99, 0.9126], ["Mg", 0.3338, 0.6636, 0.7383], ["Mg", 0.0047, 0.8385, 0.68], ["O", 0.1973, 0.5098, 0.7031], ["Al", 0.0232, 0.1859, 0.7732], ["O", 0.6508, 0.4909, 0.8142], ["O", 0.6256, 0.1107, 0.8642], ["O", 0.6577, 0.0003, 0.7083], ["Mg", 0.3337, 0.2101, 0.732], ["O", 0.994, 0.4944, 0.6573], ["Mg", 0.9784, 0.2952, 0.9409], ["Al", 0.6758, 0.1518, 0.942], ["Al", 0.7993, 0.4652, 0.8252], ["O", 0.176, 0.843, 0.6597], ["Al", 0.9697, 0.5337, 0.7307], ["O", 0.1564, 0.8258, 0.959], ["O", 0.5056, 0.0222, 0.9609], ["O", 0.86, 0.3712, 0.7104], ["Al", 0.8344, 0.9875, 0.941], ["Mg", 0.006, 0.3403, 0.6792], ["O", 0.1772, 0.3368, 0.6582], ["Mg", 0.3371, 0.5041, 0.8007], ["Mg", 0.0316, 0.4751, 0.7881], ["O", 0.8306, 0.3626, 0.8014], ["O", 0.6429, 0.1579, 0.75], ["O", 0.9723, 0.5982, 0.8364], ["O", 0.4881, 0.4964, 0.6586], ["Mg", 0.7649, 0.0668, 0.8411], ["O", 0.6339, 0.9927, 0.9172], ["O", 0.9265, 0.2443, 0.8578], ["Mg", 0.531, 0.2235, 0.8595], ["Mg", 0.4729, 0.6669, 0.8607], ["Al", 0.5203, 0.9659, 0.8864], ["O", 0.7291, 0.3956, 0.8604], ["O", 0.8753, 0.7629, 0.7992], ["Mg", 0.5199, 0.5295, 0.7369], ["Al", 0.1848, 0.187, 0.6766], ["Mg", 0.8393, 0.1916, 0.7326], ["O", 0.5094, 0.6946, 0.8137], ["O", 0.8369, 0.6768, 0.6591], ["Al", 0.2001, 0.1575, 0.8281], ["O", 0.6736, 0.8409, 0.9609], ["Al", 0.2451, 0.977, 0.8833], ["Al", 0.3444, 0.5145, 0.6809], ["O", 0.9765, 0.9812, 0.9626], ["O", 0.1465, 0.3061, 0.9587], ["Mg", 0.6695, 0.1807, 0.7928], ["O", 0.9788, 0.1668, 0.7026], ["Mg", 0.8309, 0.5079, 0.678], ["O", 0.0124, 0.0329, 0.6575], ["O", 0.6584, 0.0076, 0.806], ["Mg", 0.1904, 0.3707, 0.7338], ["O", 0.6371, 0.4892, 0.7037], ["O", 0.4296, 0.8101, 0.8672], ["O", 0.8086, 0.2923, 0.9197], ["O", 0.3032, 0.4964, 0.8665], ["O", 0.5012, 0.3493, 0.8941], ["Mg", 0.0039, 0.9588, 0.786], ["Mg", 0.2584, 0.7089, 0.8392], ["Mg", 0.6706, 0.6749, 0.8018], ["O", 0.616, 0.659, 0.8826], ["Al", 0.8504, 0.0159, 0.6777], ["Mg", 0.122, 0.3712, 0.8472], ["O", 0.4916, 0.206, 0.704], ["Mg", 0.3185, 0.9978, 0.9425], ["Mg", 0.6804, 0.6782, 0.9428], ["O", 0.8245, 0.1588, 0.6591], ["O", 0.1789, 0.5175, 0.8165], ["Mg", 0.9944, 0.8339, 0.938], ["Mg", 0.3391, 0.3521, 0.8774], ["Mg", 0.1564, 0.8061, 0.7367], ["Al", 0.7852, 0.804, 0.8815], ["O", 0.8375, 0.6482, 0.957], ["O", 0.3487, 0.5136, 0.7578], ["O", 0.6549, 0.3398, 0.6582], ["O", 0.6908, 0.8602, 0.6581], ["O", 0.825, 0.8416, 0.9187], ["Al", 0.5063, 0.3495, 0.6794], ["O", 0.0227, 0.6712, 0.704], ["Mg", 0.0134, 0.0208, 0.7267]]}, "definitions": "The barrier for holes is the channel's valence edge less the insulator's, and that for electrons is the insulator's conduction edge less the channel's. By our own rule, the glass's valence edge passes over one filled level for every 20 anions, which in oxides usually puts it 0.2 to 0.7 eV under the highest, and with nitrogen can put it further. Its conduction edge passes over up to as many empty levels that are spread over fewer than ten atoms.", "run_times": ["r²SCAN and HSE06 on the channel's crystal (4 atoms): 11 s on 16 vCPUs (Intel Xeon).", "melt, quench and vibrations of the glass with PET-MAD, 6 runs (129 atoms): 3,215 to 3,412 s each on 4 vCPUs (AMD EPYC).", "r²SCAN relaxation of the glass in the DFT code, 6 runs (129 atoms): 93 to 545 s each on 16 vCPUs (AMD EPYC, Intel Xeon).", "levels of the glass in the DFT code, once with HSE06 and twice with dielectric-dependent PBE0, 6 runs (129 atoms): 276 to 616 s each on 16 vCPUs (AMD EPYC, Intel Xeon).", "melt and quench of the insulator on the channel with PET-MAD, 10 runs (306 atoms): 802 to 1,807 s each on 16 vCPUs (AMD EPYC, Intel Xeon).", "r²SCAN relaxation of the stack in the DFT code, 10 runs (396 atoms): 288 to 1,041 s each on 16 vCPUs (AMD EPYC, Intel Xeon)."]}